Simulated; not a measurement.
{"formula": "Mg6CuSi", "space_group": "Amm2", "property": "optical response and colour of a metal", "method": {"name": "r²SCAN", "program": "dft", "known_error": "In our tests on 21 metals, its reflectance near 633 nm missed the measured one by 4 percentage points in the median, but by 19 to 28 in copper, TiN and AuAl₂, and in an earlier test by 38 in VN."}, "notes": ["The spectrum is that of independent particles, without local fields or spin–orbit coupling. The free electrons' damping isn't calculated, but taken as 0.1 eV. The transitions between bands are smeared by 0.1 eV, and their lifetimes, which would smooth peaks and dips, are left out.", "A reflectance is a flat surface's at normal incidence, and the colour is that of its mirror reflection in daylight. They and ε are means over polarisations. The film is free-standing and has that mean ε, and the sunlight is AM1.5G. The sphere is far smaller than the wavelength, and a value for a range is a mean over photon energy. The dip is the lowest clear local minimum from 390 to 750 nm, and its place is only rough.", "The lowest plasmon is taken as the first energy at which ε₁ rises through zero with an ε₂ under 2, or under 5 if that zero is sharp. The strongest peak of energy loss can lie far higher. Over 8 eV ε₁ often grazes zero, so the plasmon can be many eV wide, and another zero could have counted. Its energy hasn't been tested against measurement."], "values": {"unscreened_plasma_energy_of_free_electrons_eV": 5.47, "least_unscreened_plasma_energy_over_polarisations_eV": 5.22, "polarisation_of_plasmon_and_onset": "along c", "lowest_plasmon_eV": 12.32, "interband_onset_eV": null, "reflectance_percent": {"450 nm": 77, "550 nm": 70, "633 nm": 74, "650 nm": 75}, "permittivity_at_633_nm": {"ε1": -18, "ε2": 18}, "dip_in_reflectance": {"wavelength_nm": 530, "reflectance_percent": 69}, "interband_ε2": {"0.5 eV": 122, "0.75 eV": 88, "1 eV": 62, "1.25 eV": 43, "1.5 eV": 32, "2 eV": 18, "3 eV": 8.6, "5 eV": 2.1}, "plasmonic_quality_−ε1/ε2_at_633_nm": 0.98, "colour_CIELAB": {"L*": 87, "a*": 3, "b*": -5, "C*": 6}, "sunlight_absorbed_by_an_opaque_piece_percent": 23, "daylight_through_a_10_nm_film_percent": 20, "width_of_hyperbolic_range_eV": 0.0, "absorption_of_a_small_sphere_in_water_um2_per_um3": {"400 to 700 nm": 10, "700 to 1350 nm": 2.5}, "mean_interband_ε2_from_800_to_2500_nm": 64}, "structure": {"cell": {"a": 4.234, "b": 7.757, "c": 9.508}, "sites": [["Mg", "2a", 0, 0, 0], ["Mg", "2b", 0.5, 0, 0.2271], ["Mg", "4d", 0, 0.2081, 0.7303], ["Mg", "4e", 0.5, 0.1999, 0.4927], ["Cu", "2a", 0, 0, 0.4096], ["Si", "2b", 0.5, 0, 0.8036]], "relaxed_in": "r²SCAN", "starting_structure": "a calculated one from the Alexandria database"}, "ground_state": {"method": "r²SCAN", "program": "dft", "energy_above_hull_meV_per_atom": 124, "magnetic_order": "none"}, "notes_on_the_results": {"notes": ["The free electrons' plasma energy is 5.47 eV (5.3 along a, 5.2 along b and 5.9 along c). The plasmon is given for light polarised along c, where the crystal conducts best. With the transitions between bands, the lowest plasmon lies at 12.32 eV, where that polarisation's ε₁ rises through zero and ε₂, with the free electrons' part, is 0.21.", "For light polarised along c, the ε₂ of the transitions between bands is already over 1 at 0.3 eV, the lowest energy that is looked at, so no onset is given. A clear window, in which it stays under 1 just above the plasmon, is looked for only where the plasmon lies under 5 eV.", "At 633 nm, depending on the polarisation, it reflects 68% along a, 77% along b and 76% along c, a contrast of 10 points by the unrounded values.", "The absorption of a small sphere of it in water has no strong, clear peak between 0.5 and 5 eV, but rises to 179 μm² per μm³ by 5 eV. The sphere's plasmon needs ε₁ near −3.5 and a small ε₂."]}, "run_times": {"this_property": ["r²SCAN single point with independent-particle optics (8 atoms, 360 k-points, 180-point k-mesh for the optics, 90 bands, k·p interpolation between the k-points): 1.9 min on 4 vCPUs (Intel Xeon)."]}}